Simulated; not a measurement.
{"formula": "TaCo4Ir", "space_group": "F-43m", "property": "orbital make-up of the electronic states", "method": {"name": "r²SCAN, with Löwdin's projections of the states", "program": "our DFT code", "known_error": "In our tests on 61 crystals, our DFT code and VASP agreed within 0.05 eV on a centre and 1 point on a share nine times in ten, but another choice of orbitals often changes a share by 10 to 60% of itself, and typically moves a centre by 0.1 eV, or by 0.3 for an early metal's d and 0.7 for a metal's p."}, "notes": ["Our DFT code projects the states on free atoms' orbitals, made orthogonal by Löwdin's method, and our own script averages over energy, so counts and shares are approximate.", "A shell's centre is the mean energy of the middle 80% of its filled states, over all its element's atoms, and its marks are the means around their 10% and 90% points. Its count includes its share of the bonds, so a formally empty shell has one too.", "Energies are from the Fermi level, and states are counted down to −12 eV, or −17 for Ta 5d. A shell may have gaps between its marks, so its centre is a mean and needn't be a level. Weight in a distant band can pull a mark far out, and the centre too.", "Densities of states are of both spins, and are converged to about 5%, except beside narrow peaks and in dips. Those at the Fermi level are averaged over about 0.1 eV, so beside a steep edge they take in its tail.", "The rest of the states lies in shells that aren't named, such as most elements' outer s, or in no orbital, as between the atoms. Most metals' empty p shells aren't projected on, so their neighbours' counts and shares take in part of that weight.", "These states are calculated without spin–orbit coupling, which would split Ir 5d and Ta 5d.", "The remaining notes are on the crystal's structure and ground state.", "r²SCAN puts the magnetic metals Cr, Fe and Co too low in energy beside many of their compounds, so one that has been made can seem unstable, most of all where that element is among its competing phases.", "r²SCAN can give a metal moments that are too large, or that the real one lacks, and can choose the wrong order."], "values": {"filled_shells": {"Ta 5d": {"electrons_per_atom": 4.2, "centre_eV": -3.11, "lower_mark_eV": -6.0, "upper_mark_eV": -0.6}, "Co 3d": {"electrons_per_atom": 7.7, "centre_eV": -3.2, "lower_mark_eV": -5.3, "upper_mark_eV": -1.0}, "Ir 5d": {"electrons_per_atom": 8.0, "centre_eV": -3.42, "lower_mark_eV": -5.7, "upper_mark_eV": -1.1}}, "states_at_the_fermi_level_per_eV_per_atom": 0.87, "mean_states_per_eV_per_atom_in_ranges_from_the_fermi_level": {"−1.5 to 0 eV": 0.84, "−0.3 to 0 eV": 0.6, "0 to 0.3 eV": 1.3, "0 to 1.5 eV": 0.97}, "shares_at_the_fermi_level_percent": {"Co 3d": 75, "Ta 5d": 10, "Ir 5d": 7, "the rest": 7}, "states_at_the_fermi_level_per_eV_per_atom_of_its_element": {"Ta 5d": 0.54, "Co 3d": 0.98, "Ir 5d": 0.38}}, "structure": {"cell": {"a": 6.662}, "sites": [["Ta", "4a", 0, 0, 0], ["Co", "16e", 0.6248, 0.6248, 0.6248], ["Ir", "4c", 0.25, 0.25, 0.25]], "relaxed_in": "r²SCAN", "starting_structure": "a calculated one from the Alexandria database"}, "ground_state": {"method": "r²SCAN", "program": "our DFT code", "energy_above_hull_meV_per_atom": 16, "magnetic_order": "ferromagnetic"}, "notes_on_the_results": {"notes": ["Within 1.5 eV of the Fermi level the density of states, per eV and atom and averaged over about 0.1 eV, is highest (1.40) at +0.35 eV. It stays above half of that from −0.08 to +1.03 eV. Within 1.5 eV of the Fermi level it is lowest (0.43) at +1.25 eV."]}, "run_times": {"this_property": ["Our DFT code, r²SCAN single point with density of states (6 atoms, 9×9×9 k-mesh, 17×17×17 k-mesh for the density of states, spin-polarised): 97 s on 4 vCPUs (Intel Xeon)."]}}